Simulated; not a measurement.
{"formula": "YNi5", "space_group": "P6/mmm", "property": "surface energy and work function", "of": {"face": "(1 0 -1 1)", "termination": "half a plane of Ni, with Ni at 0.48 Å and YNi2 at 1.43 Å beneath it as cut"}, "method": {"name": "r²SCAN on a slab", "program": "dft", "known_error": "In our r²SCAN tests on four faces of Fe and Ni, work functions were 0.25 to 1.0 eV too low, and Fe's mean surface energy matched measurement; other magnets' are untested."}, "notes": ["The slab was started in the crystal's magnetic order, and no other was tried at the face.", "The surface stress is rough: in our test on one face of a metal, it went from 0.8 to 1.9 N/m with the mesh and the thickness.", "The moments are sizes, for each element's outermost atoms, however deep those lie. Each is within a sphere whose radius is about 0.4 of its atom's shortest bond, so a change in that bond at the face changes the value by that alone.", "The cut leaves half of one plane on each side, and a face that ends in a whole plane can have very different values.", "The cut breaks 36.0 Ni–Ni (2.40 to 2.80 Å) and 28.8 Y–Ni (2.80 to 3.11 Å) bonds per nm², for the two new faces together.", "The slab is bare and stoichiometric. A learned potential (PET-OMat) chose its cut and starting positions, from which r²SCAN relaxed it. A reconstruction may have been missed, and no other thickness was tried.", "The remaining notes are on the crystal's structure and ground state.", "r²SCAN can give a metal moments that are too large, or that the real one lacks, and can choose the wrong order."], "structure": {"cell": {"a": 4.842, "c": 3.913}, "sites": [["Y", "1a", 0, 0, 0], ["Ni", "2c", "1/3", "2/3", 0], ["Ni", "3g", 0.5, 0, 0.5]], "relaxed_in": "r²SCAN", "starting_structure": "a measured one from the Crystallography Open Database", "slab": {"atoms": 48, "thickness_A": 11.4, "surface_cell": {"a": 6.23, "b": 9.26, "gamma": 74.6}}}, "values": {"surface_energy_J_per_m2": 2.21, "work_function_eV": 4.19, "tensile_surface_stress_averaged_over_directions_N_per_m": 1.1, "outer_atoms_move_out_from_slab_middle_A": {"Ni": -0.12}, "moment_within_spheres_of_topmost_atoms_μB": {"Ni": 0.74}, "their_moment_within_spheres_in_the_crystal_μB": {"Ni": 0.51}}, "ground_state": {"method": "r²SCAN", "program": "dft", "energy_above_hull_meV_per_atom": 0, "magnetic_order": "ferromagnetic"}, "notes_on_the_results": {"notes": ["Another cut of this face gives 2.18 J/m², as the mean of its two sides."]}, "run_times": {"this_property": ["The learned potential PET-OMat, first guess at the structure, which DFT may not use (6 atoms): 7 s on 4 vCPUs (AMD EPYC).", "The learned potential PET-OMat, screening and relaxations of candidate slabs, 3 runs (at most 96 atoms): from 33 s (1 face) to 1.8 min (12 faces) on 16 vCPUs, summing to 3.0 min.", "r²SCAN relaxation in a fixed cell, 5 runs (spin-polarised, cell with vacuum, 4 steps): from 29 s (18 atoms, 64 k-points) to 5.9 min (48 atoms, 24 k-points) on 16 vCPUs (AMD EPYC), summing to 13 min.", "r²SCAN single point, 7 runs (spin-polarised): from 24 s (18 atoms, 144 k-points, cell with vacuum) to 11 min (48 atoms, 54 k-points, cell with vacuum) on 16 vCPUs (AMD EPYC), summing to 23 min.", "r²SCAN single point, 2 runs (6 atoms, spin-polarised): 21 s (2,448 k-points) and 79 s (2,688 k-points) on 4 vCPUs (AMD EPYC).", "Together these used 11 vCPU-hours.", "These runs were for 5 cuts of its faces together."]}}